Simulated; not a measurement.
{"property": "hyperfine couplings of a paramagnetic defect, as ESR and ENDOR would see them", "host": "monoclinic ZrO₂", "formula": "ZrO2", "defect": "In on a site of Zr", "symbol": "In_Zr", "charge": 0, "spin_S": "1/2", "method": "Every coupling is calculated by DFT, and not measured, in the plane-wave PAW program VASP 6.6.1 (a patched build), with the tensors as in Szász, Hornos, Marsman and Gali (Phys. Rev. B 88, 075202). Each is under its method's name: the screened hybrid HSE06; DD-PBE0, an unscreened hybrid with a share of 1/ε∞ = 0.206 of exact exchange (with ε∞ from r²SCAN in our DFT code); the meta-GGA r²SCAN; or the GGA PBEsol. With less exact exchange a trapped carrier tends to spread further. The cell has 144 sites, on r²SCAN's lattice from our DFT code, with the Γ point alone, a cutoff of 400 eV and the PAW files In_d, O and Zr_sv_GW. The starting structure and the spin came from an earlier search over sites, shapes and spins, in r²SCAN and HSE06 in our DFT code. HSE06 relaxed it at that spin, aiming at forces under 0.05 eV/Å. Each method was then made self-consistent at that one structure and spin, from HSE06's orbitals. The contact term includes VASP's perturbative term for the core's polarisation at O, which VASP finds with a GGA's potential in every method. It leaves out the frozen core's polarisation at In and Zr. The calculation is scalar-relativistic, with no spin–orbit coupling, and so has no g shift and no orbital term. It has no vibrations either. Nuclear spins, moments and abundances are from EasySpin's table, after Stone (IAEA INDC(NDS)-0658 and 0650).", "lab_check": "For nuclei other than transition-metal guests' own, the method passed its check against 73 measured couplings of 45 centres: HSE06's median error in a coupling's size was 7%, with 65 within 30%. DD-PBE0's was 7%, r²SCAN's 10% and PBEsol's 19%. HSE06's median error in 16 measured quadrupole couplings' sizes was 8%, and 58 of 71 centres had the point group of their source's model. Signs weren't checked, and many of the measured values were read from abstracts or from others' tables. Another 8 measured centres have no finished calculation.", "known_error": "In tests in HSE06 on a few centres, the largest coupling of the atom with the most spin changed by up to 7% in a cell twice as large (5 centres, in SiC, AlN, Si₃N₄ and HfO₂), by up to 3% with a higher cutoff and finer grids (9 centres), and by under 1% when relaxed further (10). In the first two of those tests, weaker couplings changed by up to 11% and 6%. All of those were at the Γ point. For five more centres in smaller cells of InGaZnO₄, In₂O₃ and ZnO, three of them at a mean-value point, the higher cutoff and finer grids changed none by over 4%. In narrower gaps the spin reaches further, and the errors are larger: for Se⁺ in Si, in PBEsol, 512 sites on a mesh changed the nearest Si's coupling by about 20%, and a weaker one by over a factor of two. Each PAW file was tested on a few small radicals or free ions, against all-electron X2C in PySCF in the same functional, with the coupling's operator by our own code. Each isotope below has VASP's error in a for the worst test with s-like spin, and for the worst with pure p or d spin, whose a comes from polarisation alone, where there was such a test. Those errors are percentages of the all-electron HSE06 value, and a positive one lies on the side away from zero. With p or d spin, much of r²SCAN's and PBEsol's difference from HSE06 in a is this error in the core's treatment, so b and the atoms' spins compare the functionals more fairly. The field gradients weren't tested in that way. Quadrupole couplings of B, Zn, Ga, Ge and In may be somewhat off. Searching 61 defects again, with three times the random moves, found a lower state at 7 of their 183 stable charges (4%).", "definitions": "Couplings are for H = S·A·I, with the state's whole spin S, and include the sign of the isotope's magnetic moment. The isotropic part a is the contact term. The axial part b is half of the dipolar principal value of largest size, so an axial tensor has a + 2b along its axis and a − b across it. At g = 2, 28.0 MHz splits a line by 1 mT. Vzz is the electric field gradient's principal value of largest size, and η is |Vxx − Vyy|/|Vzz|. In the methods other than HSE06, b and Vzz are from the principal values whose axes lie nearest to HSE06's. An atom's spin is the net spin, in electrons, of all the space that is nearer to it than to any other atom, so a vacancy's is shared among its neighbours. The parts by angular momentum are those within its PAW sphere, which misses much of a diffuse orbital and can take in some of a neighbour's. Places are in Å from the defect's middle. They and the axes are in the Cartesian frame of the primitive cell below. A small v is a vacancy.", "notes": ["The search met a lower state, at this charge or another, in which the host had rearranged further or another defect had formed. That state wasn't taken as a start.", "A small a of Zr is rough, and wasn't used in finding the point group. The couplings were calculated with VASP's fine grid doubled. "], "structure_in_HSE06": {"in_words": "One In lies on a 7-fold site of Zr, with 7 O at 2.10 to 2.50 Å.", "atoms_as_element_x_y_z_spin": ["In 0.00 0.00 0.00 0.00", "O -1.78 1.02 -0.43 0.03", "O -1.19 -1.63 0.66 0.02", "O 0.70 1.44 1.41 0.00", "O 1.49 -1.23 -1.05 0.02", "O 1.12 1.52 -1.28 0.00", "O 1.18 -1.17 1.67 0.00", "O -0.81 -0.78 -2.23 0.66", "O -0.42 -1.47 -4.43 0.28"]}, "spin_on_all_atoms_by_element": {"HSE06": {"In": 0.0, "O": 1.03, "Zr": -0.04}, "DD-PBE0": {"In": 0.0, "O": 1.03, "Zr": -0.03}, "r²SCAN": {"In": 0.0, "O": 1.04, "Zr": -0.04}, "PBEsol": {"In": 0.0, "O": 1.03, "Zr": -0.03}}, "isotopes": {"¹¹⁵In": {"I": "9/2", "γ/2π_MHz/T": 9.386, "Q_barn": 0.77, "natural_abundance_percent": 95.71, "tests_on_radicals": {"with s-like spin": {"all_electron_a_in_HSE06_MHz": 3007, "VASP's_error_percent": {"HSE06": -3, "r²SCAN": 0, "PBEsol": 1}}, "with pure p spin": {"all_electron_a_in_HSE06_MHz": -489, "VASP's_error_percent": {"HSE06": -3, "r²SCAN": 2, "PBEsol": -2}}, "VASP's_error_in_b_in_HSE06_percent": 0}}, "¹⁷O": {"I": "5/2", "γ/2π_MHz/T": -5.774, "Q_barn": -0.0256, "natural_abundance_percent": 0.038, "tests_on_radicals": {"with s-like spin": {"all_electron_a_in_HSE06_MHz": -275, "VASP's_error_percent": {"HSE06": 3, "r²SCAN": 15, "PBEsol": 6}}, "with pure p spin": {"all_electron_a_in_HSE06_MHz": -58.8, "VASP's_error_percent": {"HSE06": 5, "r²SCAN": 69, "PBEsol": 19}}, "VASP's_error_in_b_in_HSE06_percent": 2}}, "⁹¹Zr": {"I": "5/2", "γ/2π_MHz/T": -3.975, "Q_barn": -0.176, "natural_abundance_percent": 11.22, "tests_on_radicals": {"with pure d spin": {"all_electron_a_in_HSE06_MHz": 241, "VASP's_error_percent": {"HSE06": 16, "r²SCAN": 58}}, "with s-like spin": {"all_electron_a_in_HSE06_MHz": -255, "VASP's_error_percent": {"HSE06": -12, "r²SCAN": -9, "PBEsol": -10}}, "VASP's_error_in_b_in_HSE06_percent": 0}}}, "about_the_shells": "No symmetry was imposed on the runs. The approximate point group has those of the crystal's operations that keep the nearby atoms within 0.07 Å (0.2 Å in a flexible network, if its bonds match), and the main spins and their couplings within 15%, in HSE06 or on a mesh if one was run. Spins and tensors are averaged over it, since the supercell and its k-point often have less symmetry than the defect. Where they split like nuclei by more than that, the group found is too low. A shell is the nuclei of one element that lie about as far from the defect's middle and whose principal values match within about 5% of the largest, by symmetry or by chance. Its values are their mean, and its place, neighbours and axis are those of one of them. Only the defect's own atoms, those with the most spin and the most strongly coupled are given, and none that lies nearly as close to the defect's image in the next cell. The values are for one frozen structure, whose spin can be gathered on fewer atoms than ESR finds. A real centre that hops or tunnels between like distortions shows their average, and one on another of the host's sites may differ.", "approximate_point_group": "C1", "shells": [{"nucleus": "¹¹⁵In", "count": 1, "role": "the defect's own", "place_Å": "0.00 0.00 0.00", "from_the_nearest_atom_with_the_most_spin_Å": 2.5, "neighbours": "6 O at 2.10 to 2.36 Å", "spin_on_each_atom": {"HSE06": 0.001, "DD-PBE0": 0.001, "r²SCAN": 0.001, "PBEsol": 0.003}, "spin_in_its_sphere_in_HSE06": {"s": -0.005, "p": -0.003, "d": 0.006}, "isotropic_a_MHz": {"HSE06": -128, "DD-PBE0": -123, "r²SCAN": -122, "PBEsol": -76.2}, "axial_b_MHz": {"HSE06": 2.53, "DD-PBE0": 2.48, "r²SCAN": 2.07, "PBEsol": 2.34}, "principal_values_in_HSE06_MHz": [-131, -130, -123], "axis_of_b_in_HSE06": "0.19 0.26 0.95", "quadrupole_coupling_eQVzz/h_MHz": {"HSE06": 162, "DD-PBE0": 160, "r²SCAN": 152, "PBEsol": 148}, "η_in_HSE06": 0.23}, {"nucleus": "¹⁷O", "count": 1, "role": "the one with the most spin in HSE06", "place_Å": "-0.81 -0.78 -2.23", "neighbours": "2 Zr at 2.09 to 2.13 Å and 1 O at 2.33 Å", "spin_on_each_atom": {"HSE06": 0.655, "DD-PBE0": 0.634, "r²SCAN": 0.588, "PBEsol": 0.495}, "spin_in_its_sphere_in_HSE06": {"s": 0.011, "p": 0.546}, "isotropic_a_MHz": {"HSE06": -46.9, "DD-PBE0": -42.4, "r²SCAN": -78.7, "PBEsol": -25.8}, "core's_part_of_a_in_HSE06_MHz": 87.0, "axial_b_MHz": {"HSE06": -101, "DD-PBE0": -98.0, "r²SCAN": -91.4, "PBEsol": -74.6}, "principal_values_in_HSE06_MHz": [-249, 55.0, 53.4], "axis_of_b_in_HSE06": "0.03 0.04 1.00", "quadrupole_coupling_eQVzz/h_MHz": {"HSE06": -12.1, "DD-PBE0": -11.7, "r²SCAN": -10.7, "PBEsol": -8.66}, "η_in_HSE06": 0.28}, {"nucleus": "¹⁷O", "count": 1, "place_Å": "-0.42 -1.47 -4.43", "from_the_nearest_atom_with_the_most_spin_Å": 2.33, "neighbours": "3 Zr at 2.10 to 2.17 Å and 1 O at 2.33 Å", "spin_on_each_atom": {"HSE06": 0.283, "DD-PBE0": 0.293, "r²SCAN": 0.297, "PBEsol": 0.298}, "spin_in_its_sphere_in_HSE06": {"s": 0.008, "p": 0.245}, "isotropic_a_MHz": {"HSE06": -46.8, "DD-PBE0": -43.8, "r²SCAN": -58.1, "PBEsol": -30.1}, "core's_part_of_a_in_HSE06_MHz": 39.7, "axial_b_MHz": {"HSE06": -46.3, "DD-PBE0": -47.4, "r²SCAN": -47.7, "PBEsol": -45.7}, "principal_values_in_HSE06_MHz": [-139, -1.03, -0.14], "axis_of_b_in_HSE06": "-0.31 0.48 0.82", "quadrupole_coupling_eQVzz/h_MHz": {"HSE06": -4.36, "DD-PBE0": -4.54, "r²SCAN": -4.63, "PBEsol": -4.5}, "η_in_HSE06": 0.28}, {"nucleus": "¹⁷O", "count": 1, "place_Å": "-1.78 1.02 -0.43", "from_the_nearest_atom_with_the_most_spin_Å": 2.72, "neighbours": "2 Zr at 2.04 to 2.11 Å and 1 In at 2.10 Å", "spin_on_each_atom": {"HSE06": 0.029, "DD-PBE0": 0.029, "r²SCAN": 0.033, "PBEsol": 0.035}, "spin_in_its_sphere_in_HSE06": {"s": 0.001, "p": 0.027}, "isotropic_a_MHz": {"HSE06": -6.09, "DD-PBE0": -5.71, "r²SCAN": -6.88, "PBEsol": -4.51}, "core's_part_of_a_in_HSE06_MHz": 4.28, "axial_b_MHz": {"HSE06": -5.23, "DD-PBE0": -5.33, "r²SCAN": -5.78, "PBEsol": -5.69}, "principal_values_in_HSE06_MHz": [-16.5, -0.89, -0.81], "axis_of_b_in_HSE06": "-0.55 0.74 0.40", "quadrupole_coupling_eQVzz/h_MHz": {"HSE06": -2.51, "DD-PBE0": -2.49, "r²SCAN": -2.31, "PBEsol": -2.37}, "η_in_HSE06": 0.67}, {"nucleus": "⁹¹Zr", "count": 1, "place_Å": "0.50 -2.34 -2.67", "from_the_nearest_atom_with_the_most_spin_Å": 2.09, "neighbours": "7 O at 2.09 to 2.20 Å", "spin_on_each_atom": {"HSE06": -0.019, "DD-PBE0": -0.018, "r²SCAN": -0.018, "PBEsol": -0.014}, "spin_in_its_sphere_in_HSE06": {"s": -0.003, "p": -0.001, "d": -0.015}, "isotropic_a_MHz": {"HSE06": 12.6, "DD-PBE0": 11.8, "r²SCAN": 11.8, "PBEsol": 9.71}, "axial_b_MHz": {"HSE06": -0.61, "DD-PBE0": -0.57, "r²SCAN": -0.58, "PBEsol": -0.41}, "principal_values_in_HSE06_MHz": [13.7, 12.9, 11.4], "axis_of_b_in_HSE06": "0.73 0.67 0.17", "quadrupole_coupling_eQVzz/h_MHz": {"HSE06": -35.3, "DD-PBE0": -35.1, "r²SCAN": -34.9, "PBEsol": -34.1}, "η_in_HSE06": 0.47}, {"nucleus": "⁹¹Zr", "count": 1, "place_Å": "-2.59 0.41 -2.28", "from_the_nearest_atom_with_the_most_spin_Å": 2.13, "neighbours": "7 O at 2.06 to 2.28 Å", "spin_on_each_atom": {"HSE06": -0.008, "DD-PBE0": -0.008, "r²SCAN": -0.009, "PBEsol": -0.007}, "spin_in_its_sphere_in_HSE06": {"s": -0.002, "p": -0.001, "d": -0.007}, "isotropic_a_MHz": {"HSE06": 10.0, "DD-PBE0": 8.73, "r²SCAN": 8.74, "PBEsol": 6.95}, "axial_b_MHz": {"HSE06": 0.49, "DD-PBE0": 0.45, "r²SCAN": 0.4, "PBEsol": 0.28}, "principal_values_in_HSE06_MHz": [11.0, 9.8, 9.24], "axis_of_b_in_HSE06": "0.74 -0.58 0.35", "quadrupole_coupling_eQVzz/h_MHz": {"HSE06": -20.4, "DD-PBE0": -20.5, "r²SCAN": -20.5, "PBEsol": -20.8}, "η_in_HSE06": 0.88}, {"nucleus": "¹⁷O", "count": 1, "place_Å": "1.49 -1.23 -1.05", "from_the_nearest_atom_with_the_most_spin_Å": 2.63, "neighbours": "3 Zr at 2.18 to 2.30 Å and 1 In at 2.20 Å", "spin_on_each_atom": {"HSE06": 0.021, "DD-PBE0": 0.022, "r²SCAN": 0.025, "PBEsol": 0.025}, "spin_in_its_sphere_in_HSE06": {"p": 0.02}, "isotropic_a_MHz": {"HSE06": -1.46, "DD-PBE0": -1.18, "r²SCAN": -1.95, "PBEsol": -0.22}, "core's_part_of_a_in_HSE06_MHz": 3.28, "axial_b_MHz": {"HSE06": -4.05, "DD-PBE0": -4.13, "r²SCAN": -4.44, "PBEsol": -4.21}, "principal_values_in_HSE06_MHz": [-9.57, 2.78, 2.4], "axis_of_b_in_HSE06": "0.99 -0.13 0.01", "quadrupole_coupling_eQVzz/h_MHz": {"HSE06": -1.39, "DD-PBE0": -1.41, "r²SCAN": -1.42, "PBEsol": -1.4}, "η_in_HSE06": 0.12}, {"nucleus": "¹⁷O", "count": 1, "place_Å": "-1.18 -1.63 0.66", "from_the_nearest_atom_with_the_most_spin_Å": 3.04, "neighbours": "2 Zr at 2.02 to 2.15 Å and 1 In at 2.12 Å", "spin_on_each_atom": {"HSE06": 0.018, "DD-PBE0": 0.018, "r²SCAN": 0.023, "PBEsol": 0.029}, "spin_in_its_sphere_in_HSE06": {"p": 0.017}, "isotropic_a_MHz": {"HSE06": -2.16, "DD-PBE0": -1.95, "r²SCAN": -3.1, "PBEsol": -1.61}, "core's_part_of_a_in_HSE06_MHz": 2.68, "axial_b_MHz": {"HSE06": -3.4, "DD-PBE0": -3.51, "r²SCAN": -4.2, "PBEsol": -4.75}, "principal_values_in_HSE06_MHz": [-8.97, 1.34, 1.16], "axis_of_b_in_HSE06": "-0.28 -0.25 0.93", "quadrupole_coupling_eQVzz/h_MHz": {"HSE06": -2.68, "DD-PBE0": -2.66, "r²SCAN": -2.49, "PBEsol": -2.5}, "η_in_HSE06": 0.5}], "agreement_between_methods": {"about": "Each is against HSE06. The overlap is 1 − Σ|s − s′|/Σ(|s| + |s′|) over all atoms, and is 1 where their spins are the same. The counts and the mean are over the shells above that have a principal value of 5 MHz or more in HSE06, and the mean is of the changes' sizes, in the principal value whose axis lies nearest to that of HSE06's largest. DD-PBE0 has nearly HSE06's share of exact exchange in this host, so their agreement is little test.", "DD-PBE0": {"overlap_of_the_atoms'_spins": 0.98, "shells_with_the_same_sign_of_a": "8 of 8", "same_strongest_shell": true, "mean_change_in_the_largest_principal_value_percent": 4}, "r²SCAN": {"overlap_of_the_atoms'_spins": 0.93, "shells_with_the_same_sign_of_a": "8 of 8", "same_strongest_shell": true, "mean_change_in_the_largest_principal_value_percent": 12}, "PBEsol": {"overlap_of_the_atoms'_spins": 0.85, "shells_with_the_same_sign_of_a": "8 of 8", "same_strongest_shell": true, "mean_change_in_the_largest_principal_value_percent": 22}}, "host_crystal": {"space_group": "P2_1/c", "primitive_cell_Å": ["5.1534 0.0000 -0.0098", "0.0000 5.2249 0.0000", "-0.8617 0.0000 5.2606"], "supercell_matrix": [[-1, -2, -1], [1, -2, 1], [-2, 1, 1]], "nearest_image_Å": 12.5}, "run_times": ["a rough start in PBEsol or PBEsol+U, an HSE06 relaxation, and the couplings in HSE06 and then in the three other methods, in VASP (144 atoms): 12,643 s on 16 vCPUs (AMD EPYC)."]}